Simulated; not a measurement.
{"formula": "MgRhIn5", "space_group": "P4/mmm", "property": "optical response and colour of a metal", "method": {"name": "r²SCAN", "program": "dft", "known_error": "In our tests on 21 metals, its reflectance near 633 nm missed the measured one by 4 percentage points in the median, but by 19 to 28 in copper, TiN and AuAl₂, and in an earlier test by 38 in VN."}, "notes": ["The spectrum is that of independent particles, without local fields or spin–orbit coupling. The free electrons' damping isn't calculated, but taken as 0.1 eV. The transitions between bands are smeared by 0.1 eV, and their lifetimes, which would smooth peaks and dips, are left out.", "A reflectance is a flat surface's at normal incidence, and the colour is that of its mirror reflection in daylight. They and ε are means over polarisations. The film is free-standing and has that mean ε, and the sunlight is AM1.5G. The sphere is far smaller than the wavelength, and a value for a range is a mean over photon energy. The dip is the lowest clear local minimum from 390 to 750 nm, and its place is only rough.", "The lowest plasmon is taken as the first energy at which ε₁ rises through zero with an ε₂ under 2, or under 5 if that zero is sharp. The strongest peak of energy loss can lie far higher. Over 8 eV ε₁ often grazes zero, so the plasmon can be many eV wide, and another zero could have counted. Its energy hasn't been tested against measurement."], "values": {"unscreened_plasma_energy_of_free_electrons_eV": 6.13, "least_unscreened_plasma_energy_over_polarisations_eV": 5.86, "polarisation_of_plasmon_and_onset": "none, as they are those of the mean ε", "lowest_plasmon_eV": 11.8, "interband_onset_eV": null, "reflectance_percent": {"450 nm": 72, "550 nm": 73, "633 nm": 74, "650 nm": 75}, "permittivity_at_633_nm": {"ε1": -20, "ε2": 24}, "dip_in_reflectance": {"wavelength_nm": 400, "reflectance_percent": 63}, "interband_ε2": {"0.5 eV": 50, "0.75 eV": 57, "1 eV": 67, "1.25 eV": 54, "1.5 eV": 44, "2 eV": 23, "3 eV": 11, "5 eV": 3.7}, "plasmonic_quality_−ε1/ε2_at_633_nm": 0.81, "colour_CIELAB": {"L*": 89, "a*": 0, "b*": 2, "C*": 2}, "sunlight_absorbed_by_an_opaque_piece_percent": 25, "daylight_through_a_10_nm_film_percent": 17, "width_of_hyperbolic_range_eV": 0.0, "absorption_of_a_small_sphere_in_water_um2_per_um3": {"400 to 700 nm": 12, "700 to 1350 nm": 2.5}, "mean_interband_ε2_from_800_to_2500_nm": 56}, "structure": {"cell": {"a": 4.567, "c": 7.554}, "sites": [["Mg", "1a", 0, 0, 0], ["Rh", "1b", 0, 0, 0.5], ["In", "1c", 0.5, 0.5, 0], ["In", "4i", 0, 0.5, 0.2973]], "relaxed_in": "r²SCAN", "starting_structure": "a calculated one from the Alexandria database"}, "ground_state": {"method": "r²SCAN", "program": "dft", "energy_above_hull_meV_per_atom": 60, "magnetic_order": "none"}, "notes_on_the_results": {"notes": ["The free electrons' plasma energy is 6.13 eV (6.3 across c and 5.9 along c). With the transitions between bands, the lowest plasmon lies at 11.80 eV, where the mean ε₁ rises through zero and ε₂, with the free electrons' part, is 0.42.", "Up to 8 eV, the mean ε₂ of the transitions between bands has a local peak of 69 at 0.9 eV. It is already over 1 at 0.3 eV, the lowest energy that is looked at, so no onset is given. A clear window, in which it stays under 1 just above the plasmon, is looked for only where the plasmon lies under 5 eV.", "The absorption of a small sphere of it in water has no strong, clear peak between 0.5 and 5 eV, but rises to 108 μm² per μm³ by 5 eV. The sphere's plasmon needs ε₁ near −3.5 and a small ε₂."]}, "run_times": {"this_property": ["r²SCAN single point with independent-particle optics (7 atoms, 384 k-points, 192-point k-mesh for the optics, 99 bands, k·p interpolation between the k-points): 53 s on 4 vCPUs (AMD EPYC)."]}}